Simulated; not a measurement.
{"formula": "Mg8Ir2Cu", "space_group": "C2/m", "property": "optical response and colour of a metal", "method": {"name": "r²SCAN", "program": "dft", "known_error": "In our tests on 21 metals, its reflectance near 633 nm missed the measured one by 4 percentage points in the median, but by 19 to 28 in copper, TiN and AuAl₂, and in an earlier test by 38 in VN."}, "notes": ["The spectrum is that of independent particles, without local fields or spin–orbit coupling. The free electrons' damping isn't calculated, but taken as 0.1 eV. The transitions between bands are smeared by 0.1 eV, and their lifetimes, which would smooth peaks and dips, are left out.", "A reflectance is a flat surface's at normal incidence, and the colour is that of its mirror reflection in daylight. They and ε are means over polarisations. The film is free-standing and has that mean ε, and the sunlight is AM1.5G. The sphere is far smaller than the wavelength, and a value for a range is a mean over photon energy.", "The lowest plasmon is taken as the first energy at which ε₁ rises through zero with an ε₂ under 2, or under 5 if that zero is sharp. The strongest peak of energy loss can lie far higher. Over 8 eV ε₁ often grazes zero, so the plasmon can be many eV wide, and another zero could have counted. Its energy hasn't been tested against measurement."], "structure": {"cell": {"a": 14.52, "b": 4.467, "c": 6.542, "beta": 112.86}, "sites": [["Mg", "4i", 0.1221, 0, 0.4361], ["Mg", "4i", 0.1678, 0, 0.913], ["Mg", "4i", 0.3262, 0, 0.7694], ["Mg", "4i", 0.4754, 0, 0.2622], ["Ir", "4i", 0.3048, 0, 0.3372], ["Cu", "2a", 0, 0, 0]], "relaxed_in": "r²SCAN", "starting_structure": "a calculated one from the Alexandria database"}, "values": {"unscreened_plasma_energy_of_free_electrons_eV": 4.73, "least_unscreened_plasma_energy_over_polarisations_eV": 4.31, "polarisation_of_plasmon_and_onset": "in the direction in which the crystal conducts best", "lowest_plasmon_eV": 13.35, "interband_onset_eV": null, "reflectance_percent": {"450 nm": 61, "550 nm": 59, "633 nm": 60, "650 nm": 62}, "permittivity_at_633_nm": {"ε1": -6.7, "ε2": 18}, "interband_ε2": {"0.5 eV": 78, "0.75 eV": 53, "1 eV": 40, "1.25 eV": 28, "1.5 eV": 22, "2 eV": 18, "3 eV": 11, "5 eV": 3.9}, "plasmonic_quality_−ε1/ε2_at_633_nm": 0.38, "colour_CIELAB": {"L*": 82, "a*": 0, "b*": -1, "C*": 1}, "sunlight_absorbed_by_an_opaque_piece_percent": 33, "daylight_through_a_10_nm_film_percent": 24, "width_of_hyperbolic_range_eV": 0.0, "absorption_of_a_small_sphere_in_water_um2_per_um3": {"400 to 700 nm": 17, "700 to 1350 nm": 4.6}, "mean_interband_ε2_from_800_to_2500_nm": 42}, "ground_state": {"method": "r²SCAN", "program": "dft", "energy_above_hull_meV_per_atom": 71, "magnetic_order": "none"}, "notes_on_the_results": {"notes": ["The free electrons' plasma energy is 4.73 eV (5.1 along b, 4.8 at 40° from c and 4.3 at 17° from a). The plasmon is given for light polarised in the direction in which the crystal conducts best. With the transitions between bands, the lowest plasmon lies at 13.35 eV, where that polarisation's ε₁ rises through zero and ε₂, with the free electrons' part, is 0.65.", "For light polarised in the direction in which the crystal conducts best, the ε₂ of the transitions between bands is already over 1 at 0.3 eV, the lowest energy that is looked at, so no onset is given. A clear window, in which it stays under 1 just above the plasmon, is looked for only where the plasmon lies under 5 eV.", "At 633 nm, depending on the polarisation, the reflectance runs from 59 to 63%, a contrast of 4 points.", "The absorption of a small sphere of it in water has no strong, clear peak between 0.5 and 5 eV, but rises to 135 μm² per μm³ by 5 eV. The sphere's plasmon needs ε₁ near −3.5 and a small ε₂."]}, "run_times": {"this_property": ["r²SCAN single point with independent-particle optics (11 atoms, 320 k-points, 80-point k-mesh for the optics, 136 bands, k·p interpolation between the k-points): 36 s on 16 vCPUs (AMD EPYC)."]}}